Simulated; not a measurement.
{"formula": "Ir2ZrIn", "space_group": "Pmmm", "property": "relaxed structure and formation energy", "method": {"name": "r²SCAN", "program": "our DFT code", "known_error": "On alloys and other crystals with few anions or none in our tests, it missed measured formation enthalpies by 0.05 eV per atom and volumes by 1.5% on average. Its competing phases and elements may have used any of our builds. Put on one zero, their energies agreed within 0.13 meV per atom in nine of ten, but about one magnetic run in fifty ended in another state."}, "notes": ["A learned potential took the relaxation's first steps, and DFT finished it. No distortion of lower symmetry was looked for, except any that an order of spins or orbitals brings, so the crystal may be unstable against one.", "The values with spin–orbit coupling rest on a further run, with no atom moved. All the others leave it out. In our tests on six compounds, our DFT code and VASP differed by 0.01 eV per atom on average in the coupling's effect on the formation energy.", "The hull is built from a list of measured and predicted phases of these elements, in the same method. Most of those were relaxed by a learned potential and then loosely by DFT, which in a few left the potential's cell as it was.", "In our tests the cohesive energies of 22 transition metals missed by 0.4 eV per atom on average, and a compound carries its elements' errors in proportion.", "The states at the Fermi level are averaged over about 0.1 eV.", "The formation energy is relative to fcc Ir, ω-Zr (lower in r²SCAN than its usual form) and tetragonal In."], "values": {"formation_energy_eV_per_atom": -0.662, "energy_above_hull_meV_per_atom": 67, "cohesive_energy_eV_per_atom": 6.25, "band_gap_eV": 0.0, "states_at_fermi_level_per_eV_per_atom": 0.24, "unenhanced_sommerfeld_coefficient_mJ_per_K2_per_mol_of_atoms": 0.57, "density_g_per_cm3": 14.21, "volume_Å3_per_atom": 17.25, "magnetic_order": "none", "formation_energy_with_spin_orbit_eV_per_atom": -0.64, "band_gap_with_spin_orbit_eV": 0.0, "states_at_fermi_level_with_spin_orbit_per_eV_per_atom": 0.25, "dimensions_of_bonding": 3, "is_polar": false, "nearest_neighbours_Å": {"Ir–Zr": 2.83, "Ir–In": 2.84}, "neighbours": {"Ir": "4 Zr at 2.83 Å, 4 In at 2.84 Å and 4 Ir (1 at 3.02, 1 at 3.08 and 2 at 3.12 Å) [cuboctahedron]", "Zr": "8 Ir at 2.83 Å, 2 In at 3.05 Å and 4 Zr (2 at 3.12 and 2 at 3.63 Å)", "In": "8 Ir at 2.84 Å, 2 Zr at 3.05 Å and 2 In at 3.12 Å [cuboctahedron]"}, "lowest_mixture_of_other_formulas": [{"formula": "Zr2Ir3In2", "space_group": "R-3m", "share_of_atoms": 0.636, "formation_energy_eV_per_atom": -0.73, "structure_is_from": "Alexandria"}, {"formula": "ZrIr3", "space_group": "Pm-3m", "share_of_atoms": 0.273, "formation_energy_eV_per_atom": -0.802, "structure_is_from": "the Materials Project"}, {"formula": "IrIn3", "space_group": "Pnma", "share_of_atoms": 0.091, "formation_energy_eV_per_atom": -0.269, "structure_is_from": "the Materials Project"}], "energy_above_that_mixture_meV_per_atom": 45}, "structure": {"cell": {"a": 3.117, "b": 3.627, "c": 6.102}, "sites": [["Ir", "2q", 0, 0, 0.2477], ["Zr", "1f", 0.5, 0.5, 0], ["In", "1h", 0.5, 0.5, 0.5]], "relaxed_in": "r²SCAN", "before_relaxation": {"source": "a calculated one from the Alexandria database", "space_group": "Pmmm", "cell": {"a": 3.121, "b": 3.681, "c": 6.13}, "sites": [["Ir", "2q", 0, 0, 0.2474], ["Zr", "1f", 0.5, 0.5, 0], ["In", "1h", 0.5, 0.5, 0.5]]}}, "notes_on_the_results": {"notes": ["The crystal lies 67 meV per atom above another structure of this formula, one from OQMD in space group I4/mmm. That structure has a formation energy of −0.729 eV per atom and 17.1 Å³ per atom, and is listed with 4 atoms in its primitive cell. On its own mesh of k-points, that structure's gap is zero in r²SCAN.", "No lower state came from starting with parallel spins."]}, "run_times": {"relaxation_and_ground_state": ["The learned potential PET-MAD, first guess at the structure, which DFT may not use (4 atoms): 11 s on 4 vCPUs (AMD EPYC).", "Our DFT code, r²SCAN single point, 4 runs (4 atoms): from 7 s (448 k-points, light settings) to 15 s (144 k-points, spin-polarised) on 4 vCPUs (Intel Xeon), summing to 44 s.", "Our DFT code, r²SCAN relaxation (4 atoms, 540 k-points, 6 steps): 22 s on 4 vCPUs (Intel Xeon).", "Our DFT code, r²SCAN relaxation (4 atoms, 3,120 k-points, 5 steps): 22 s on 16 vCPUs (Intel Xeon).", "Our DFT code, r²SCAN single point with band energies (4 atoms, 640 k-points, bands at 496 k-points): 19 s on 4 vCPUs (Intel Xeon).", "Our DFT code, r²SCAN single point with density of states (4 atoms, 1,944 k-points): 33 s on 4 vCPUs (Intel Xeon).", "Our DFT code, r²SCAN+SOC single point with density of states (4 atoms, 1,944 k-points): 24 s on 16 vCPUs (Intel Xeon).", "Together these used 21 vCPU-minutes."]}}